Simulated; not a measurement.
{"series": "Competing phases: rutile TiO₂ with 1 Sr for Ti in 16 formula units, made neutral, in the lowest arrangement found, stress-free", "what_changes": "what makes it neutral", "about": "These values are gathered from the members' own records, and the series may have further members that aren't given here. A pair of members is compared in the methods that have both. The methods disagree on it if two put it in opposite orders, each by more than any stated margin, and it's otherwise too close to tell if one is within that margin. Signs are counted likewise. A percentage is null where the mean size is within the margin. Agreement between methods doesn't show that they're right.", "quantities": [{"quantity": "the anatase phase's energy over the rutile one's, in meV per formula unit", "methods_and_checks": ["DFT in VASP at 0 K, in small ordered cells, from structures that the learned potential PET-MAD proposed. Each functional has its own relaxations, but for HSE06, which is on the r²SCAN+rVV10 structures. Of the checks against measurements that bear on such cells, r²SCAN+rVV10 passed none and missed 1, as the members' records say. A doped cell is one arrangement in one shape of cell, either of which can decide the sign of a change. Every method here puts undoped anatase, brookite and α-PbO₂-type TiO₂ below rutile, though all three are measured to lie above it."], "members": [{"member": "1 O vacancy", "note": "The rutile cell is partly rebuilt, since its framework has 2 bonds that the ideal phase lacks. ", "r²SCAN+rVV10": -15.2, "PBEsol": -77.2, "LDA": -41.7, "HSE06": -118.0}, {"member": "2 F for O", "r²SCAN+rVV10": -60.6, "PBEsol": -116.7, "LDA": -86.4, "HSE06": -160.0}, {"member": "2 Ta for Ti", "note": "As the cell repeats, its added Sr and Ta atoms form endless rows of sites under 4.7 Å apart. ", "r²SCAN+rVV10": -5.3, "PBEsol": -65.1, "LDA": -28.9, "HSE06": -106.8}, {"member": "2 interstitial H", "r²SCAN+rVV10": -19.5, "PBEsol": -70.9, "LDA": -40.6, "HSE06": -110.8}], "agreement": {"margin": 1.5, "all methods": {"on_each_member's_sign": {"agree": 4, "disagree": 0}, "on_each_pair's_order": {"agree": 5, "disagree": 1}}, "PBEsol against r²SCAN+rVV10": {"on_each_member's_sign": {"agree": 4, "disagree": 0}, "on_each_pair's_order": {"agree": 5, "disagree": 1}, "mean_difference": -57.3, "mean_absolute_difference_as_percent_of_the_mean_size": 227.9, "mean_absolute_difference_in_changes_between_members_as_percent_of_their_mean_size": 20.9}, "LDA against r²SCAN+rVV10": {"on_each_member's_sign": {"agree": 4, "disagree": 0}, "on_each_pair's_order": {"agree": 5, "disagree": 0, "too_close_to_tell": 1}, "mean_difference": -24.2, "mean_absolute_difference_as_percent_of_the_mean_size": 96.4, "mean_absolute_difference_in_changes_between_members_as_percent_of_their_mean_size": 10.8}, "HSE06 against r²SCAN+rVV10": {"on_each_member's_sign": {"agree": 4, "disagree": 0}, "on_each_pair's_order": {"agree": 5, "disagree": 1}, "mean_difference": -98.8, "mean_absolute_difference_as_percent_of_the_mean_size": 392.6, "mean_absolute_difference_in_changes_between_members_as_percent_of_their_mean_size": 21.5}}}, {"quantity": "the α-PbO₂-type phase's energy over the rutile one's, in meV per formula unit", "methods_and_checks": ["DFT in VASP at 0 K, in small ordered cells, from structures that the learned potential PET-MAD proposed. Each functional has its own relaxations, but for HSE06, which is on the r²SCAN+rVV10 structures. Of the checks against measurements that bear on such cells, r²SCAN+rVV10 passed none and missed 1, as the members' records say. A doped cell is one arrangement in one shape of cell, either of which can decide the sign of a change. Every method here puts undoped anatase, brookite and α-PbO₂-type TiO₂ below rutile, though all three are measured to lie above it."], "members": [{"member": "1 O vacancy", "note": "The rutile cell is partly rebuilt, since its framework has 2 bonds that the ideal phase lacks. The α-PbO₂-type cell is partly rebuilt, since its framework has 4 bonds that the ideal phase lacks.", "r²SCAN+rVV10": -63.4, "PBEsol": -52.0, "LDA": -65.5, "HSE06": -40.9}, {"member": "2 F for O", "note": "The α-PbO₂-type cell is partly rebuilt, since its framework has 2 bonds that the ideal phase lacks.", "r²SCAN+rVV10": -47.9, "PBEsol": -37.5, "LDA": -49.6, "HSE06": -25.2}, {"member": "2 Ta for Ti", "note": "As the cell repeats, its added Sr and Ta atoms form endless rows of sites under 4.7 Å apart. The α-PbO₂-type cell is partly rebuilt, since its framework has 4 bonds that the ideal phase lacks. ", "r²SCAN+rVV10": -67.8, "PBEsol": -59.2, "LDA": -81.3, "HSE06": -41.9}], "agreement": {"margin": 1.5, "all methods": {"on_each_member's_sign": {"agree": 3, "disagree": 0}, "on_each_pair's_order": {"agree": 2, "disagree": 0, "too_close_to_tell": 1}}, "PBEsol against r²SCAN+rVV10": {"on_each_member's_sign": {"agree": 3, "disagree": 0}, "on_each_pair's_order": {"agree": 3, "disagree": 0}, "mean_difference": 10.1, "mean_absolute_difference_as_percent_of_the_mean_size": 17.0, "mean_absolute_difference_in_changes_between_members_as_percent_of_their_mean_size": 14.1}, "LDA against r²SCAN+rVV10": {"on_each_member's_sign": {"agree": 3, "disagree": 0}, "on_each_pair's_order": {"agree": 3, "disagree": 0}, "mean_difference": -5.77, "mean_absolute_difference_as_percent_of_the_mean_size": 9.7, "mean_absolute_difference_in_changes_between_members_as_percent_of_their_mean_size": 59.3}, "HSE06 against r²SCAN+rVV10": {"on_each_member's_sign": {"agree": 3, "disagree": 0}, "on_each_pair's_order": {"agree": 2, "disagree": 0, "too_close_to_tell": 1}, "mean_difference": 23.7, "mean_absolute_difference_as_percent_of_the_mean_size": 39.7, "mean_absolute_difference_in_changes_between_members_as_percent_of_their_mean_size": 17.1}}}]}